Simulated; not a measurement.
{"formula": "NaTlSe", "space_group": "Pnma", "property": "relaxed structure and formation energy", "method": {"name": "r²SCAN+rVV10", "program": "our DFT code"}, "notes": ["A learned potential took the relaxation's first steps, and DFT finished it. No distortion of lower symmetry was looked for, except any that an order of spins or orbitals brings, so the crystal may be unstable against one.", "The values with spin–orbit coupling rest on a further run, with no atom moved. All the others leave it out. In our tests on six compounds, our DFT code and VASP differed by 0.01 eV per atom on average in the coupling's effect on the formation energy.", "The hull is built from a list of measured and predicted phases of these elements, in the same method. Most of those were relaxed by a learned potential and then loosely by DFT, which in a few left the potential's cell as it was.", "Without spin–orbit coupling, which lowers free atoms of Tl, Pb, Bi and Po, the cohesive energy is too high.", "The formation energy is relative to bcc Na, hcp Tl and trigonal Se.", "Our list of phases has no other structure of this formula, so none was compared.", "The gap in r²SCAN+rVV10 is typically 20 to 30% too narrow, by our tests.", "With spin–orbit coupling a gap in r²SCAN+rVV10 is usually too narrow, so it needn't be nearer the real one than the gap without."], "values": {"formation_energy_eV_per_atom": -0.831, "energy_above_hull_meV_per_atom": 8, "cohesive_energy_eV_per_atom": 2.89, "band_gap_eV": 1.45, "gap_is_direct": false, "least_direct_gap_eV": 1.55, "density_g_per_cm3": 6.09, "volume_Å3_per_atom": 27.84, "magnetic_order": "none", "formation_energy_with_spin_orbit_eV_per_atom": -0.8, "band_gap_with_spin_orbit_eV": 1.17, "least_direct_gap_with_spin_orbit_eV": 1.41, "dimensions_of_bonding": 3, "is_polar": false, "nearest_neighbours_Å": {"Na–Se": 2.83, "Tl–Se": 3.0}, "neighbours": {"Na": "4 Se (1 at 2.83, 2 at 2.90 and 1 at 2.93 Å), 5 Tl (1 at 3.51, 2 at 3.60 and 2 at 3.72 Å) and 2 Na at 3.61 Å [NaSe₄ tetrahedron, angles 104 to 129°]", "Tl": "3 Se (1 at 3.00 and 2 at 3.11 Å), 2 Tl at 3.43 Å and 5 Na (1 at 3.51, 2 at 3.60 and 2 at 3.72 Å)", "Se": "4 Na (1 at 2.83, 2 at 2.90 and 1 at 2.93 Å) and 3 Tl (1 at 3.00 and 2 at 3.11 Å)"}, "lowest_mixture_of_other_formulas": [{"formula": "Na2Se", "space_group": "Fm-3m", "share_of_atoms": 0.5, "formation_energy_eV_per_atom": -1.253, "structure_is_from": "the Materials Project"}, {"formula": "Tl2Se", "space_group": "P3", "share_of_atoms": 0.5, "formation_energy_eV_per_atom": -0.424, "structure_is_by_analogy": true}], "energy_above_that_mixture_meV_per_atom": 8}, "structure": {"cell": {"a": 9.653, "b": 4.617, "c": 7.495}, "sites": [["Na", "4c", 0.1205, 0.25, 0.1004], ["Tl", "4c", 0.0786, 0.25, 0.6359], ["Se", "4c", 0.3176, 0.25, 0.3805]], "relaxed_in": "r²SCAN+rVV10", "before_relaxation": {"source": "a calculated one from the Alexandria database", "space_group": "Pnma", "cell": {"a": 10.023, "b": 4.704, "c": 7.594}, "sites": [["Na", "4c", 0.1205, 0.25, 0.1019], ["Tl", "4c", 0.0883, 0.25, 0.6298], ["Se", "4c", 0.3225, 0.25, 0.377]]}}, "notes_on_the_results": {"notes": ["Through its 4 Se, Na shares edges with 2 Na and 3 Tl, and corners with 8 Na (Na–Se–Na 106 to 135°) and 6 Tl. Through its 3 Se, Tl shares edges with 3 Na, and corners with 6 Na and 6 Tl (Tl–Se–Tl 96 to 129°).", "The relaxed crystal is itself among the listed phases, one from Alexandria.", "No moments survive from a start with parallel spins.", "The band gap is indirect, from a point near k = (0, 0.2, 0) to a point near k = (0, 0.45, 0.29). The least direct gap lies at a point near k = (0, 0.21, 0). Here k is in the reciprocal axes of the conventional cell."], "on_the_method": {"known_error": "On compounds with a large volume per atom in our tests, it missed measured formation enthalpies by 0.06 eV per atom and volumes by 1.7% on average. Its competing phases and elements may have used any of our builds. Put on one zero, their energies agreed within 0.13 meV per atom in nine of ten, but about one magnetic run in fifty ended in another state."}}, "run_times": {"relaxation_and_ground_state": ["The learned potential PET-MAD, first guess at the structure, which DFT may not use (12 atoms): 11 s on 4 vCPUs (Intel Xeon).", "Our DFT code, r²SCAN+rVV10 single point, 3 runs (12 atoms): from 14 s (24 k-points) to 26 s (120 k-points) on 4 vCPUs (Intel Xeon), summing to 63 s.", "Our DFT code, r²SCAN+rVV10 relaxation (12 atoms, 45 k-points, 7 steps): 11 s on 16 vCPUs (Intel Xeon).", "Our DFT code, r²SCAN+rVV10 single point with band energies, 2 runs (12 atoms, 45 k-points): 9 s (bands at 56 k-points) and 10 s (bands at 41 k-points) on 16 vCPUs (Intel Xeon).", "Our DFT code, r²SCAN+rVV10 single point with band energies (12 atoms, 45 k-points, bands at 27 k-points): 24 s on 4 vCPUs (Intel Xeon).", "Our DFT code, r²SCAN+rVV10+SOC single point with band energies, 2 runs (12 atoms, 24 k-points): 11 s (bands at 17 k-points) and 21 s (with a search for the band edges over many further k-points) on 16 vCPUs.", "Together these used 23 vCPU-minutes."]}}